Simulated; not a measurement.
{"formula": "Cu7Ag3", "space_group": "P4/mmm", "property": "optical response and colour of a metal", "method": {"name": "r²SCAN", "program": "dft", "known_error": "In our tests on 21 metals, its reflectance near 633 nm missed the measured one by 4 percentage points in the median, but by 19 to 28 in copper, TiN and AuAl₂, and in an earlier test by 38 in VN."}, "notes": ["The spectrum is that of independent particles, without local fields or spin–orbit coupling. The free electrons' damping isn't calculated, but taken as 0.1 eV. The transitions between bands are smeared by 0.1 eV, and their lifetimes, which would smooth peaks and dips, are left out.", "A reflectance is a flat surface's at normal incidence, and the colour is that of its mirror reflection in daylight. They and ε are means over polarisations. The film is free-standing and has that mean ε, and the sunlight is AM1.5G. The sphere is far smaller than the wavelength, and a value for a range is a mean over photon energy.", "r²SCAN puts the filled d bands of Cu and Ag too high, so any transitions from them begin too low, in a true metal by some tenths of an eV.", "The lowest plasmon is taken as the first energy at which ε₁ rises through zero with an ε₂ under 2, or under 5 if that zero is sharp."], "values": {"unscreened_plasma_energy_of_free_electrons_eV": 8.64, "least_unscreened_plasma_energy_over_polarisations_eV": 8.15, "polarisation_of_plasmon_and_onset": "none, as they are those of the mean ε", "lowest_plasmon_eV": null, "interband_onset_eV": null, "reflectance_percent": {"450 nm": 63, "550 nm": 73, "633 nm": 82, "650 nm": 83}, "permittivity_at_633_nm": {"ε1": -14, "ε2": 6.1}, "interband_ε2": {"0.5 eV": 22, "0.75 eV": 12, "1 eV": 8.3, "1.25 eV": 3.6, "1.5 eV": 2.6, "2 eV": 5.3, "3 eV": 4.9, "5 eV": 5.0}, "plasmonic_quality_−ε1/ε2_at_633_nm": 2.2, "colour_CIELAB": {"L*": 89, "a*": 2, "b*": 8, "C*": 9}, "sunlight_absorbed_by_an_opaque_piece_percent": 17, "daylight_through_a_10_nm_film_percent": 43, "width_of_hyperbolic_range_eV": 0.0, "absorption_of_a_small_sphere_in_water_um2_per_um3": {"400 to 700 nm": 30, "700 to 1350 nm": 1.1}, "mean_interband_ε2_from_800_to_2500_nm": 8.9}, "structure": {"cell": {"a": 2.847, "c": 16.306}, "sites": [["Cu", "1a", 0, 0, 0], ["Cu", "2g", 0, 0, 0.1738], ["Cu", "2h", 0.5, 0.5, 0.0868], ["Cu", "2h", 0.5, 0.5, 0.2605], ["Ag", "1d", 0.5, 0.5, 0.5], ["Ag", "2g", 0, 0, 0.3704]], "relaxed_in": "r²SCAN", "starting_structure": "a calculated one from the Open Quantum Materials Database"}, "ground_state": {"method": "r²SCAN", "program": "dft", "energy_above_hull_meV_per_atom": 50, "magnetic_order": "none"}, "notes_on_the_results": {"notes": ["The free electrons' plasma energy is 8.64 eV (8.9 across c and 8.2 along c). The mean ε₁ first rises through zero at 7.50 eV, but with an ε₂ of 2.3 that is too damped to count as a plasmon. With such a loss a zero counts only if its width is under a fifth of its energy, and this one's width is more than that energy. The mean ε has no plasmon up to 23 eV.", "Up to 8 eV, the mean ε₂ of the transitions between bands has local peaks of 6.0 at 2.2 eV and 5.3 at 4.6 eV. It is already over 1 at 0.3 eV, the lowest energy that is looked at, so no onset is given.", "Between 0.5 and 5 eV, a small sphere of it in water absorbs with its most prominent peak at 3.58 eV, where its cross-section for each volume is 81 μm² per μm³ and ε is −2.6 + 4.2i for the polarisation that absorbs most. The sphere's plasmon needs ε₁ near −3.5 and a small ε₂.", "From 4.19 eV to 4.38 eV, ε₁ is negative for one polarisation and positive for another, and that is the widest of several such stretches. But to count as hyperbolic it has to be larger in size than ε₂ in both, and no such range is 0.05 eV wide. Within that stretch it comes nearest at 4.26 eV, where ε is −0.12 + 4.7i across c and 0.12 + 4.9i along c.", "The remaining notes are on the crystal's structure and ground state.", "The crystal's relaxation began in space group Pmmm with 10 atoms in the primitive cell, and ended within 0.03 Å of the higher symmetry of space group P4/mmm."]}, "run_times": {"this_property": ["r²SCAN single point with independent-particle optics (10 atoms, 484 k-points, 242-point k-mesh for the optics, 142 bands, k·p interpolation between the k-points): 2.8 min on 4 vCPUs (Intel Xeon)."]}}